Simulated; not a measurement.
{"formula": "MnVP2O7", "space_group": "C2", "property": "magnetocrystalline anisotropy and orbital moments", "method": {"name": "r²SCAN with spin–orbit coupling, in the projected form, by second variation, without the spins' canting", "program": "dft", "known_error": "On insulators with first-row d³ or high-spin d⁵ ions in our tests, it missed the measured anisotropy by up to 0.35 meV per magnetic atom. On eight of those in the DFT code, second variation missed by up to 0.13 meV, which was half of that crystal's measured value, and gave the wrong sign for one with a tiny anisotropy. r²SCAN has no unique form for spins that can tilt. On 60 random magnets with small cells, in the DFT code but with older PAW data and coarser k-meshes, the spin–orbit part in its multicollinear form, which we trust less, differed from the projected form's by a median of 21%, and had the other sign for 6."}, "notes": ["These values belong to the calculated collinear order, which may well not be the real one, and another order would have others.", "The anisotropy is for 0 K, and includes the dipolar energy. We haven't tested the orbital moments against measurements.", "The remaining notes are on the crystal's structure and ground state.", "In our tests on oxides, the gap in r²SCAN with a U missed measured ones by 0.5 eV on average, and was about as often too wide as too narrow.", "r²SCAN+U can choose the wrong magnetic order, or give one to a crystal that really has none."], "caution": "Some of these results are doubtful; see the notes after them.", "values": {"anisotropy_constant_MJ_per_m3": 0.08, "anisotropy_energy_meV_per_magnetic_atom": 0.031, "easy_axis": "[0.13 0 1]", "hard_axis": "[1 0 0.02]", "direction_is_clear_of_the_known_error": false, "spin_magnetisation_T": 0.19, "orbital_moments_μB": {"spins along [0.13 0 1]": {"V": -0.028}, "spins along b": {"V": -0.028}}}, "structure": {"cell": {"a": 6.604, "b": 8.52, "c": 4.541, "beta": 102.13}, "sites": [["Mn", "2a", 0, 0, 0], ["V", "2a", 0, 0.6241, 0], ["P", "4c", 0.2158, 0.3021, 0.4094], ["O", "2b", 0, 0.2725, 0.5], ["O", "4c", 0.1293, 0.8094, 0.2908], ["O", "4c", 0.2122, 0.4533, 0.2332], ["O", "4c", 0.2392, 0.1567, 0.2213]], "relaxed_in": "r²SCAN+U (U = 1.7 eV on Mn and 1 eV on V)", "starting_structure": "a calculated one from the Open Quantum Materials Database"}, "ground_state": {"method": "r²SCAN+U", "program": "dft", "energy_above_hull_meV_per_atom": 8, "magnetic_order": "ferrimagnetic", "kind_of_order_is_decided_in_this_method": false}, "notes_on_the_results": {"notes": ["In the calculated order, spins are opposed in all of the Mn–V pairs at 3.20 Å and in all at 3.47 Å. The real crystal's pattern can be another.", "Spin–orbit coupling is added to the collinear state by second variation. In r²SCAN the spin moments within atomic spheres are Mn 4.24, V −2.25 μB. This calculation leaves out the U, so its moments and gap differ from the ground state's. The magnetic atoms are taken to be those of Mn and V. Without spin–orbit coupling, and on a rough k-mesh, the gap is about 1.9 eV.", "The easiest direction comes out as [0.13 0 1]. Spins along b cost 0.0311 meV per magnetic atom more, and along [1 0 0.02], the hardest, 0.0506. The barrier between the first two is K = 0.080 MJ/m³. K is less than semilocal functionals usually miss by in an insulator, so which direction is easier isn't settled.", "In meV per magnetic atom, the energy along b less that along [0.13 0 1] is made of −0.0037 from spin–orbit coupling in second variation and +0.0348 from the dipolar fields between the atoms (without a sample's shape). Half the change in each element's spin–orbit energy is Mn −0.0109, V +0.0066, P −0.0006, O +0.0009. That splits what two elements cause together equally between them, and would add up to the first part if second order were exact.", "Orbital moments are means over a site's atoms, projected on orthogonalised (Löwdin) atomic orbitals, in second variation, and positive where parallel to the atom's spin.", "The anisotropy field 2|K|/M would be 1.07 T and the hardness 1.70, but no field, magnetic hardness or energy product is given as a value, since K's sign isn't settled.", "The elements' parts nearly cancel, so second variation may be far off a self-consistent result.", "The dipolar part is summed over the spin density of the run without spin–orbit coupling. It leaves out each atom's field on itself, taking an atom to be all the points that lie nearest to it. With touching spheres as the atoms, it would be +0.0412 meV per magnetic atom, in place of +0.0348.", "In its projected form, r²SCAN sees the spin density only along the direction that is being tested, so a tilt of the spins away from that direction has no exchange field. Symmetry lets the spins cant when they lie along some of these directions. The projected form leaves out the energy of that canting, which can exceed the whole anisotropy, and reverse its sign. Second variation in the multicollinear form, which includes canting but can also give an ion a false anisotropy, above all one of spin ½, would make the whole energy along b less that along [0.13 0 1] +0.0255 meV per magnetic atom, in place of +0.0311.", "The finest k-mesh has 640 points, with a smearing of 0.05 eV. The directions are compared by their free energies at that smearing. The PAW data and the cutoff, of 594 eV, are the defaults of the DFT code.", "The remaining notes are on the crystal's structure and ground state.", "The magnetic order is undecided, since the lowest states are too close to rank with confidence.", "The gap depends on the order: in r²SCAN+U and on the same k-points, another state, with opposed spins and no net moment, has a gap that is 0.16 eV wider."]}, "run_times": {"this_property": ["r²SCAN single point (11 atoms, 80 k-points, spin-polarised): 24 s on 4 vCPUs (Intel Xeon).", "NumPy and SciPy, dipolar sum over the spin density: 8 s on 4 vCPUs (Intel Xeon).", "r²SCAN single point with force-theorem magnetic anisotropy, continued from the converged state, 2 runs (11 atoms, 80 k-points, 640-point k-mesh for the non-self-consistent bands, spin-polarised): 2.9 to 3.4 min each on 4 vCPUs (Intel Xeon).", "Together these used 27 vCPU-minutes."]}}